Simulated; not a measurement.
{"material": "amorphous SiO₂/largely crystalline HfO₂ with an oxide layer of Ga, at 10.9×10¹⁴ cations/cm²", "family": "thinner and thicker dipole layers between amorphous silica and largely crystalline hafnia", "design": {"dopant": "Ga", "codopant": null, "share": 50, "cations": 12}, "added_cations_1e14_per_cm2": {"Ga": 10.88}, "method": "Learned potentials made this structure. NEP89 quenched the two films, and PET-MAD relaxed them, and then, with every mass set to 25 u, melted the middle of the stack at 5000 K, held it at 3200 K for 4.5 ps, cooled it to 1400 K in 9 ps and then to 100 K, and relaxed it. r²SCAN at 500 eV (PAW, Γ point, dipole correction) then relaxed it for up to 12 steps, towards 0.12 eV/Å. Atoms tagged 0 stayed where the potentials put them, and those tagged 2 moved as one body. The undoped stacks' and crystalline oxides' values were calculated beforehand in the DFT code, with the same PAW files. A threshold shift is the vacuum step of a blank, which is the same stack with a layer of HfO₂, less this stack's. The blank's layer has as many cations as this one. What HSE06 adds to the blank is taken from a blank with eight. No cell was tested for whether bonds still join the silica to the hafnia.", "check_against_measurements": "At this dose the method failed its check. With La, Al and Y, mean shifts from the blank were 0.37 V off, where predicting no shift gives 0.29, though the three came out in the measured order. From the stack with no layer, which wasn't the check's zero, they were 0.20 V off. The measured values were interpolated or scaled from other doses, and the other elements and quantities are unchecked at this one. No measured shift was compared for Ga.", "limits": "There is no silicon channel, gate metal or fixed charge, and the layer was put at the interface by hand. The potentials have no explicit long-range electrostatics. PET-MAD's energies favour large dipoles more than r²SCAN's do, so it probably exaggerates differences between layers. The slab's free faces can set its gap. The melt's height is fixed by an assumed volume for each oxide, which the added thickness mostly repeats.", "note": "This is one small glass. Its step scatters from glass to glass by 0.6 to 1.2 V, depending on the layer, so only the mean of many is a prediction. A state's shares are as the DFT code divides it among the atoms, and another division would give other shares.", "zero_of_the_shifts": "The blank only adds HfO₂ to HfO₂, which should shift nothing, yet its vacuum step lies 0.41 ± 0.05 V from that of the stack with no layer, for an unknown cause. So the zero of these shifts is unsure by about that much, and those from the blank were mostly more negative than the measured ones.", "threshold_shift_of_all_cells_V": {"mean": 0.132, "standard_error": 0.076, "cells": 128, "mean_from_the_stack_with_no_layer": 0.542}, "r2SCAN": {"vacuum_step_hafnia_less_silica_eV": -2.474, "slab_gap_eV": 3.584, "highest_filled_state_shares": {"O": 0.96, "Si": 0.03, "Hf": 0.0, "Ga": 0.01}, "lowest_empty_state_shares": {"O": 0.56, "Si": 0.03, "Hf": 0.11, "Ga": 0.31}, "threshold_shift_V": 0.536, "largest_force_left_eV_per_angstrom": 0.114, "dopants": {"Ga": {"effective_coordination_number": 3.95, "oxygen_bond_angstrom": 1.853, "share_of_its_oxygens_on_Si": 0.38, "share_of_its_oxygens_on_Hf": 0.47}}, "Si_O_Si_bridges": 41, "oxygens_on_one_Si": 14, "O_O_bonds": 0}, "structure_from_the_learned_potentials": {"cell_angstrom": [10.5, 10.5, 30.0], "elements": "O O Si O O O O Si O O O Si O O O Si O Si Si O O O O O O O Si O Si Si O O O Si O O Si O Si O Si O O O O Si O O Si O Si O O O O Si O O Si O O Si Si O O Si Si O Si Si O O O Hf O Hf O Hf Hf Hf Hf Hf O O O O O Hf O O O O O O O Hf O Hf O Hf O Hf O O Hf O Hf O Hf O O O Hf O O O O Hf O O O O O Hf O Hf Hf O O O Hf O Hf O O O O Hf O Hf O O O O O O O Ga O O O O Ga O Ga O Ga O Ga Ga O O Ga Ga O Ga O O O O O Ga Ga Ga", "tags": "011101100111100111110100110110010101000001100110000011000111101100001101111222121222221211121211222122211122121111222122121211211211111122222121111111111111111111111111111111", "positions_angstrom": [[8.967, 6.445, 8.468], [0.665, 7.732, 13.363], [0.261, 4.089, 11.628], [4.738, 6.864, 9.991], [9.405, 0.626, 8.354], [3.074, 8.376, 14.384], [9.57, 4.773, 10.672], [9.169, 3.607, 6.599], [5.308, 5.463, 5.64], [5.875, 3.871, 13.382], [7.579, 9.819, 13.439], [7.376, 9.357, 14.997], [2.993, 7.454, 11.959], [7.286, 8.563, 8.232], [1.901, 3.538, 7.881], [2.135, 8.295, 13.072], [8.383, 0.105, 10.908], [2.045, 4.368, 9.274], [9.614, 10.408, 9.827], [2.663, 3.418, 15.097], [4.008, 9.13, 7.721], [3.655, 4.63, 9.332], [6.119, 5.39, 8.073], [0.86, 5.498, 9.141], [1.86, 9.776, 12.493], [7.44, 1.765, 12.771], [3.455, 10.267, 8.716], [6.599, 4.974, 11.092], [1.996, 0.009, 11.085], [6.698, 5.622, 6.521], [3.082, 10.198, 5.559], [0.521, 0.385, 10.491], [2.336, 0.606, 7.892], [7.299, 0.298, 12.132], [7.866, 4.524, 6.174], [3.468, 8.646, 17.11], [9.377, 0.523, 6.727], [7.292, 7.122, 6.165], [1.704, 3.716, 6.278], [3.676, 7.601, 5.425], [1.979, 0.696, 6.298], [2.712, 9.563, 9.961], [5.761, 0.235, 11.565], [3.804, 6.419, 7.605], [4.608, 0.813, 9.239], [3.598, 2.365, 15.869], [5.18, 2.76, 11.028], [8.884, 2.026, 6.275], [8.414, 7.812, 9.142], [9.402, 3.874, 8.184], [4.685, 5.792, 8.796], [0.396, 0.261, 6.15], [1.573, 3.73, 10.701], [2.089, 2.282, 19.112], [2.661, 4.949, 5.715], [9.754, 5.168, 9.089], [0.123, 4.007, 5.917], [8.062, 6.188, 12.937], [5.434, 4.107, 11.879], [0.478, 4.904, 12.994], [7.737, 7.367, 10.544], [7.172, 8.71, 6.598], [7.084, 6.434, 11.677], [3.124, 1.173, 11.336], [8.358, 9.813, 6.229], [4.127, 9.036, 6.104], [3.829, 6.07, 6.022], [2.122, 2.226, 5.722], [4.333, 6.678, 11.573], [4.683, 1.246, 10.826], [5.762, 9.239, 5.932], [9.639, 8.815, 9.464], [9.779, 1.2, 15.914], [7.454, 3.276, 19.183], [3.991, 1.765, 20.679], [3.878, 9.435, 23.04], [0.376, 5.554, 24.52], [2.125, 1.599, 24.143], [3.836, 8.514, 19.249], [7.373, 4.191, 23.05], [5.576, 5.877, 20.481], [2.126, 6.851, 24.148], [9.116, 5.601, 22.568], [7.378, 7.999, 24.575], [9.114, 0.351, 22.557], [0.376, 7.997, 24.571], [7.276, 7.117, 17.453], [0.376, 4.188, 23.045], [3.929, 4.49, 20.841], [5.628, 1.898, 18.667], [7.41, 9.709, 20.871], [5.629, 8.321, 22.759], [7.289, 4.488, 20.901], [2.125, 5.6, 22.565], [0.285, 7.04, 20.742], [2.14, 4.611, 16.654], [7.373, 2.746, 24.573], [7.375, 9.437, 23.04], [9.122, 3.075, 22.756], [9.128, 5.953, 20.48], [9.125, 8.321, 22.756], [0.375, 9.436, 23.042], [7.37, 0.304, 24.514], [2.045, 7.551, 19.081], [7.237, 8.461, 19.044], [0.351, 9.775, 20.592], [9.121, 1.6, 24.142], [5.624, 3.074, 22.759], [2.116, 0.764, 20.502], [5.627, 5.603, 22.566], [3.93, 9.718, 20.954], [8.829, 8.974, 15.832], [0.33, 3.305, 19.252], [8.452, 3.457, 14.764], [3.877, 0.301, 24.513], [2.127, 3.072, 22.753], [0.376, 2.744, 24.566], [9.095, 0.621, 20.366], [5.623, 0.352, 22.555], [3.876, 7.996, 24.57], [7.352, 1.775, 20.575], [2.126, 8.321, 22.756], [7.382, 7.032, 20.483], [5.627, 6.85, 24.153], [8.586, 10.046, 18.586], [3.903, 3.207, 19.253], [5.624, 1.597, 24.143], [9.205, 2.1, 18.858], [5.637, 9.714, 18.921], [0.368, 0.304, 24.513], [5.652, 0.548, 20.447], [6.764, 10.45, 16.034], [2.067, 6.019, 20.473], [9.446, 7.498, 18.621], [2.687, 10.261, 18.896], [3.677, 3.248, 17.261], [7.372, 5.554, 24.53], [9.124, 6.852, 24.152], [3.872, 2.744, 24.572], [3.876, 4.188, 23.047], [2.123, 0.349, 22.56], [0.296, 1.778, 20.735], [3.876, 5.554, 24.522], [5.725, 4.616, 18.767], [10.216, 2.629, 12.107], [7.473, 2.843, 17.051], [3.925, 5.923, 16.642], [0.446, 8.456, 19.242], [6.495, 5.242, 15.728], [0.306, 3.7, 17.092], [5.24, 2.245, 15.56], [1.508, 6.244, 15.671], [7.43, 6.396, 14.597], [4.134, 5.101, 11.926], [6.239, 1.389, 16.944], [0.395, 4.519, 20.885], [8.886, 2.637, 13.218], [2.129, 4.775, 18.815], [9.286, 2.852, 16.376], [2.332, 10.101, 17.086], [0.611, 9.474, 17.487], [9.233, 6.247, 15.36], [9.535, 10.303, 16.965], [0.228, 6.226, 14.189], [3.004, 0.904, 16.064], [5.705, 5.986, 17.278], [6.594, 7.96, 14.99], [3.853, 7.013, 20.772], [5.37, 7.185, 18.839], [5.727, 7.157, 12.288], [9.044, 4.621, 18.991], [8.992, 7.302, 16.811], [6.533, 3.556, 14.994], [3.1, 7.376, 15.844]]}, "structure_after_r2SCAN": {"cell_angstrom": [10.5, 10.5, 30.0], "elements": "O O Si O O O O Si O O O Si O O O Si O Si Si O O O O O O O Si O Si Si O O O Si O O Si O Si O Si O O O O Si O O Si O Si O O O O Si O O Si O O Si Si O O Si Si O Si Si O O O Hf O Hf O Hf Hf Hf Hf Hf O O O O O Hf O O O O O O O Hf O Hf O Hf O Hf O O Hf O Hf O Hf O O O Hf O O O O Hf O O O O O Hf O Hf Hf O O O Hf O Hf O O O O Hf O Hf O O O O O O O Ga O O O O Ga O Ga O Ga O Ga Ga O O Ga Ga O Ga O O O O O Ga Ga Ga", "tags": "011101100111100111110100110110010101000001100110000011000111101100001101111222121222221211121211222122211122121111222122121211211211111122222121111111111111111111111111111111", "positions_angstrom": [[8.967, 6.445, 8.468], [0.624, 7.635, 13.219], [0.261, 3.991, 11.56], [4.715, 6.878, 9.984], [9.405, 0.626, 8.354], [2.884, 8.467, 14.418], [9.574, 4.735, 10.661], [9.169, 3.607, 6.599], [5.308, 5.463, 5.64], [5.936, 3.91, 13.314], [7.556, 9.664, 13.337], [7.394, 9.189, 14.886], [3.042, 7.489, 12.005], [7.286, 8.563, 8.232], [1.901, 3.538, 7.881], [2.067, 8.305, 13.028], [8.375, 0.116, 10.886], [2.05, 4.371, 9.256], [9.612, 10.405, 9.807], [2.758, 3.29, 14.878], [4.008, 9.13, 7.721], [3.659, 4.632, 9.335], [6.119, 5.39, 8.073], [0.86, 5.498, 9.141], [1.766, 9.778, 12.46], [7.456, 1.648, 12.867], [3.455, 10.267, 8.716], [6.564, 4.977, 11.004], [1.979, 0.018, 11.063], [6.698, 5.622, 6.521], [3.082, 10.198, 5.559], [0.522, 0.385, 10.447], [2.336, 0.606, 7.892], [7.283, 0.231, 12.104], [7.866, 4.524, 6.174], [3.608, 8.531, 16.96], [9.377, 0.523, 6.727], [7.292, 7.122, 6.165], [1.704, 3.716, 6.278], [3.676, 7.601, 5.425], [1.979, 0.696, 6.298], [2.724, 9.563, 9.971], [5.743, 0.219, 11.559], [3.804, 6.419, 7.605], [4.608, 0.813, 9.239], [3.698, 2.238, 15.648], [5.174, 2.744, 11.022], [8.884, 2.026, 6.275], [8.414, 7.812, 9.142], [9.402, 3.874, 8.184], [4.685, 5.792, 8.796], [0.396, 0.261, 6.15], [1.592, 3.686, 10.66], [2.174, 2.185, 18.909], [2.661, 4.949, 5.715], [9.754, 5.168, 9.089], [0.123, 4.007, 5.917], [8.114, 6.112, 12.839], [5.426, 4.112, 11.828], [0.479, 4.713, 12.982], [7.725, 7.381, 10.535], [7.172, 8.71, 6.598], [7.09, 6.404, 11.629], [3.123, 1.159, 11.359], [8.358, 9.813, 6.229], [4.127, 9.036, 6.104], [3.829, 6.07, 6.022], [2.122, 2.226, 5.722], [4.346, 6.683, 11.565], [4.672, 1.234, 10.82], [5.762, 9.239, 5.932], [9.642, 8.808, 9.474], [9.794, 1.094, 15.691], [7.542, 3.195, 18.979], [4.075, 1.693, 20.482], [3.967, 9.366, 22.828], [0.466, 5.485, 24.308], [2.214, 1.53, 23.931], [3.924, 8.425, 19.053], [7.462, 4.122, 22.838], [5.666, 5.79, 20.273], [2.215, 6.782, 23.936], [9.205, 5.532, 22.356], [7.467, 7.93, 24.362], [9.203, 0.281, 22.344], [0.465, 7.928, 24.358], [7.38, 7.006, 17.316], [0.465, 4.119, 22.833], [4.014, 4.41, 20.637], [5.696, 1.792, 18.476], [7.505, 9.636, 20.672], [5.718, 8.252, 22.547], [7.371, 4.407, 20.694], [2.214, 5.531, 22.352], [0.394, 6.956, 20.568], [2.232, 4.482, 16.426], [7.462, 2.677, 24.36], [7.464, 9.368, 22.828], [9.211, 3.006, 22.544], [9.231, 5.89, 20.264], [9.214, 8.252, 22.544], [0.464, 9.367, 22.829], [7.459, 0.235, 24.302], [2.129, 7.45, 18.873], [7.327, 8.383, 18.852], [0.444, 9.69, 20.387], [9.21, 1.531, 23.93], [5.713, 3.005, 22.546], [2.21, 0.677, 20.281], [5.716, 5.534, 22.354], [4.0, 9.652, 20.75], [8.883, 8.836, 15.663], [0.426, 3.217, 19.053], [8.567, 3.413, 14.626], [3.966, 0.232, 24.301], [2.216, 3.002, 22.541], [0.465, 2.675, 24.353], [9.181, 0.542, 20.153], [5.712, 0.282, 22.342], [3.965, 7.926, 24.358], [7.438, 1.698, 20.365], [2.215, 8.252, 22.544], [7.467, 6.953, 20.288], [5.716, 6.781, 23.94], [8.695, 9.951, 18.387], [3.98, 3.118, 19.039], [5.713, 1.528, 23.931], [9.296, 2.016, 18.65], [5.723, 9.62, 18.746], [0.457, 0.234, 24.301], [5.73, 0.474, 20.242], [6.808, 10.26, 15.96], [2.164, 5.925, 20.26], [9.55, 7.397, 18.469], [2.759, 10.167, 18.675], [3.774, 3.121, 17.045], [7.462, 5.485, 24.318], [9.214, 6.782, 23.94], [3.962, 2.674, 24.36], [3.965, 4.118, 22.835], [2.212, 0.279, 22.348], [0.378, 1.696, 20.53], [3.965, 5.484, 24.31], [5.802, 4.518, 18.572], [10.226, 2.497, 11.946], [7.544, 2.703, 16.863], [4.004, 5.812, 16.44], [0.549, 8.377, 19.039], [6.608, 5.084, 15.648], [0.408, 3.567, 16.902], [5.34, 2.1, 15.358], [1.568, 6.128, 15.516], [7.493, 6.238, 14.501], [4.127, 5.107, 11.92], [6.303, 1.26, 16.768], [0.491, 4.442, 20.676], [8.975, 2.482, 13.138], [2.232, 4.669, 18.598], [9.372, 2.754, 16.209], [2.435, 9.955, 16.846], [0.7, 9.356, 17.269], [9.297, 6.106, 15.254], [9.623, 10.185, 16.74], [0.255, 6.121, 14.06], [3.101, 0.786, 15.866], [5.78, 5.904, 17.093], [6.621, 7.79, 14.906], [3.94, 6.933, 20.575], [5.447, 7.09, 18.641], [5.75, 7.124, 12.278], [9.13, 4.54, 18.787], [9.087, 7.19, 16.667], [6.65, 3.421, 14.858], [3.145, 7.268, 15.709]]}, "run_times": ["melt and quench of 2 cells with the learned potential PET-MAD, 64 runs (174 atoms): 2,351 to 6,699 s each on 4 vCPUs (AMD EPYC, Intel Xeon).", "r²SCAN relaxation, 128 runs (174 atoms): 99 to 1,350 s each on 16 vCPUs (AMD EPYC, Intel Xeon).", "HSE06 single point, 4 runs (174 atoms): 418 to 975 s each on 16 vCPUs (AMD EPYC, Intel Xeon)."]}